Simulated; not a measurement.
{"formula": "Ba2UO5", "space_group": "C2/c", "property": "refractive index and optical absorption", "method": {"name": "r²SCAN with spin–orbit coupling, by independent particles, with the shift that would give HSE06's gap without the coupling, and without excitons, local fields or phonons", "program": "dft", "known_error": "In our tests it missed 15 measured gaps of compounds of Tl, Pb or Bi by 0.4 eV on average, mostly too low, and eight refractive indices were 4% too high."}, "notes": ["Each transition is smeared by 0.1 eV, which limits how well an onset is placed.", "The remaining notes are on the crystal's structure and ground state.", "Where empty 5f levels set the gap, that in r²SCAN can be far narrower than a hybrid functional's, and we haven't tested it against measurement.", "With spin–orbit coupling a gap in r²SCAN is usually too narrow, so it needn't be nearer the real one than the gap without."], "caution": "Some of these results are doubtful; see the notes after them.", "structure": {"cell": {"a": 12.265, "b": 5.998, "c": 8.452, "beta": 109.87}, "sites": [["Ba", "8f", 0.1676, 0.4662, 0.3322], ["U", "4a", 0, 0, 0], ["O", "4e", 0, 0.1138, 0.25], ["O", "8f", 0.1283, 0.2212, 0.0338], ["O", "8f", 0.1298, 0.2352, 0.5932]], "relaxed_in": "r²SCAN", "starting_structure": "a calculated one from the Alexandria database"}, "values": {"refractive_index_at_long_wavelengths": 1.93, "electronic_permittivity": 3.73, "refractive_index_at_589_nm": 1.97, "refractive_index_at_589_nm_by_polarisation": {"along c": 1.93, "along b": 1.98, "perpendicular to the bc plane": 2.01}, "birefringence_at_long_wavelengths": 0.079, "birefringence_at_589_nm": 0.078, "abbe_number": 32, "onset_of_direct_absorption_at_1_per_μm_eV": 4.16, "onset_above_band_gap_eV": 0.38, "onset_of_direct_absorption_at_10_per_μm_eV": 5.06, "direct_absorption_at_589_nm_per_μm": 0, "efficiency_of_an_ideal_solar_cell_0.5_μm_thick_by_direct_absorption_percent": 0.1}, "ground_state": {"method": "r²SCAN", "program": "dft", "energy_above_hull_meV_per_atom": 0, "magnetic_order": "none"}, "notes_on_the_results": {"notes": ["Every transition is moved up by 1.66 eV, which without the coupling would make the least direct gap 4.09 eV, as in HSE06. The coupling narrows r²SCAN's least direct gap by 0.31 eV, to 2.13 eV, which the shift makes 3.78 eV. It narrows r²SCAN's band gap by 0.31 eV, and the same change turns the 4.09 eV in HSE06 into 3.78 eV.", "Direct absorption that is under 1 per μm, but can still matter in a thick piece, begins at the least direct gap of 3.78 eV.", "Some polarisation reaches 1 per μm at 4.10 eV, and at 4.34 eV all of them do, a spread of 0.24 eV. The first polarisation lies nearly perpendicular to the ab plane and the last along b, 90° apart.", "Up to 11 eV, the mean ε₂, smoothed by 0.1 eV, has peaks of 2.1 at 5.8 eV and 4.1 at 8.4 eV.", "Without the coupling, by the same functional and shift, absorption would reach 1 per μm at 4.66 eV, which is 0.57 eV above its band gap of 4.09 eV; the spread between polarisations would be 0.42 eV; the index at 589 nm would be 1.98; the Abbe number would be 32.7; a film's efficiency would be 0.0%.", "With an empty 5f shell, the real absorption can begin far under HSE06's gap. UO₃'s begins about 1 eV under it (Wei et al., Chem. Sci. 16, 6744, 2025), and uranyl salts absorb from 2.5 eV (Skrodzki et al., Sci. Rep. 8, 11629, 2018), though our HSE06 gives UO₂F₂ a gap of 5.0 eV. r²SCAN misplaces the f levels of uranium, so the transitions from or to them are unreliable."]}, "run_times": {"this_property": ["r²SCAN single point (16 atoms, 36 k-points): 11 s on 4 vCPUs (Intel Xeon).", "HSE06 single point with band energies (16 atoms, 36 k-points, bands at 5 k-points): 2.6 min on 16 vCPUs (AMD EPYC).", "r²SCAN+SOC single point with band energies (16 atoms, 36 k-points, with a search for the band edges over many further k-points): 21 s on 16 vCPUs (Intel Xeon).", "r²SCAN+SOC single point with independent-particle optics (16 atoms, 45 k-points, 1,215-point k-mesh for the optics, 204 empty bands): 41 min on 32 vCPUs (Intel Xeon).", "r²SCAN single point with independent-particle optics (16 atoms, 45 k-points, 1,215-point k-mesh for the optics, 166 bands): 65 s on 16 vCPUs (AMD EPYC).", "r²SCAN single point with independent-particle optics (16 atoms, 72 k-points, 36-point k-mesh for the optics, 166 bands, k·p interpolation between the k-points): 1.8 min on 4 vCPUs (Intel Xeon).", "Together these used 23 vCPU-hours."]}}